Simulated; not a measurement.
{"formula": "Mo2P4O15", "space_group": "P2_1", "property": "effective masses", "method": {"name": "r²SCAN+U without spin–orbit coupling or phonons, as the bare bands' conductivity masses, averaged over each edge's carriers at 300 K", "program": "The DFT code and BoltzTraP2 26.3.1"}, "notes": ["A carrier's mass is the harmonic mean over directions.", "The distance to the next band is the least at one k-point, among the states within 0.1 eV of the edge.", "The moments are held in their order, which a real crystal may have lost at 300 K. Another order, even of nearly the same energy, can halve or double a heavy mass.", "Values are capped at 50 mₑ. A heavier mass is only rough, and the interpolation's noise can make it far too light.", "These masses can depend strongly on the U, and with the same U two codes differed by a quarter in one of our tests. Real carriers in such a crystal may hop as small polarons, which are left out.", "Coordinates of k are in the reciprocal axes of the conventional cell.", "The remaining notes are on the crystal's structure and ground state.", "The gap in r²SCAN+U may be too narrow, but a U on Mo or W can also open a gap in a crystal that is really a metal.", "r²SCAN+U can choose the wrong magnetic order, or give one to a crystal that really has none.", "A U can give moments to a compound with one d electron that really has none, as it does the metal SrVO₃, and VO₂, whose ions really pair."], "caution": "Some of these results are doubtful; see the notes after them.", "structure": {"cell": {"a": 8.351, "b": 6.64, "c": 10.843, "beta": 105.84}, "sites": [["Mo", "2a", 0.1912, 0, 0.4075], ["Mo", "2a", 0.2109, 0.9945, 0.9042], ["P", "2a", 0.1742, 0.3087, 0.142], ["P", "2a", 0.1898, 0.6976, 0.6574], ["P", "2a", 0.4152, 0.3752, 0.6109], ["P", "2a", 0.4178, 0.6298, 0.1442], ["O", "2a", 0.016, 0.4222, 0.0753], ["O", "2a", 0.0371, 0.5816, 0.5834], ["O", "2a", 0.1541, 0.7851, 0.3274], ["O", "2a", 0.1608, 0.1625, 0.7872], ["O", "2a", 0.1612, 0.1867, 0.2555], ["O", "2a", 0.1897, 0.748, 0.793], ["O", "2a", 0.2272, 0.8785, 0.5854], ["O", "2a", 0.2445, 0.1915, 0.0496], ["O", "2a", 0.2801, 0.2749, 0.5118], ["O", "2a", 0.3085, 0.7811, 0.0612], ["O", "2a", 0.3125, 0.4746, 0.2003], ["O", "2a", 0.3446, 0.5486, 0.6797], ["O", "2a", 0.4454, 0.9632, 0.4337], ["O", "2a", 0.4632, 0.0181, 0.9126], ["O", "2a", 0.4805, 0.2234, 0.7242]], "relaxed_in": "r²SCAN+U (U = 2.7 eV on Mo)", "starting_structure": "a calculated one from the Materials Project"}, "values": {"electron_mass_mₑ": "over 50", "electron_masses_by_direction_mₑ": {"along b": 26, "at 2° from c": "over 50", "at 2° from the normal to the bc plane": "over 50"}, "electron_density_of_states_mass_mₑ": 16, "effective_density_of_conduction_states_at_300_K_per_cm3": 1.6e+21, "conduction_bottom_at": "Γ", "distance_to_the_next_conduction_band_of_its_spin_eV": 0.01, "hole_mass_mₑ": "over 50", "hole_masses_by_direction_mₑ": {"along a": "over 50", "along b": "over 50", "normal to the ab plane": "over 50"}, "hole_density_of_states_mass_mₑ": 20, "effective_density_of_valence_states_at_300_K_per_cm3": 2.2e+21, "valence_top_at": "zone-boundary point k = (0.5, 0.5, 0)", "distance_to_the_next_valence_band_of_its_spin_eV": 0.1}, "ground_state": {"method": "r²SCAN+U", "program": "dft", "energy_above_hull_meV_per_atom": 0, "magnetic_order": "antiferromagnetic"}, "notes_on_the_results": {"notes": ["Electrons, whose edge lies at Γ: 26.4 mₑ along b, 75 at 2° from c and 240 at 2° from the normal to the bc plane, with a harmonic mean of 54. Their density-of-states mass, with all bands and valleys, is 15.7 mₑ. At the edge's own wavevector, the next band of its spin lies 0.07 eV higher. Among the states within 0.1 eV of the edge, that vertical distance falls to about 0.01 eV.", "Holes, whose edge lies at the zone-boundary point k = (0.5, 0.5, 0): 140 mₑ along a, 520 along b and 790 normal to the ab plane, with a harmonic mean of 280. Their density-of-states mass, with all bands and valleys, is 19.5 mₑ. At the edge's own wavevector, the next band of its spin lies 0.14 eV lower. Among the states within 0.1 eV of the edge, that vertical distance falls to about 0.10 eV.", "HSE06 puts the conduction bottom at zone-boundary point k = (0.5, 0, 0), so the electrons' masses may differ from these.", "HSE06 puts the valence top at zone-boundary point k = (0.5, 0, 0), so the holes' masses may differ from these.", "The remaining notes are on the crystal's structure and ground state.", "The crystal's relaxation began in space group Pc with 42 atoms in the primitive cell, and didn't keep that symmetry.", "The pattern of the opposed spins is in doubt, since the order that was lowest in rougher runs seems to lack a change of structure by which the ground state gained."], "on_the_method": {"known_error": "We have no test on magnets or on bands as narrow as its electrons' and holes', whose masses depend strongly on the functional and the U, and whose real carriers often hop as small polarons."}}, "run_times": {"this_property": ["r²SCAN+U single point with band energies, 4 runs (42 atoms, 72 k-points, spin-polarised): from 2.6 min (bands at 40 k-points) to 8.2 min (bands at 320 k-points) on 16 vCPUs (AMD EPYC), summing to 19 min.", "BoltzTraP2, band interpolation and Boltzmann transport (42 atoms, 12 bands, 51 irreducible k-points): 4 s on 4 vCPUs (Intel Xeon).", "Together these used 5.2 vCPU-hours."]}}